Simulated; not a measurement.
{"formula": "Fe2B", "space_group": "I4/mcm", "property": "relaxed structure and ground state", "method": {"name": "B3LYP", "program": "dft", "in_general": "The crystal is relaxed with density functional theory in a plane-wave PAW code, using B3LYP, a hybrid functional that was fitted to molecules, with a fifth of exact exchange, with spin. DFT starts from a learned potential's guess (PET-MAD or PET-OMat) where that lies near the starting structure, and from the starting structure too where the guess goes far. A few collinear magnetic orders are tried wherever a moment survives, and the relaxation keeps the starting symmetry unless such an order lowers it. All this is at 0 K, for perfectly ordered crystals, without zero-point energy, spin–orbit coupling, a Hubbard U or long-range dispersion forces. Here r²SCAN relaxes each crystal first and searches its magnetic orders. B3LYP then relaxes it again on a coarser k-mesh, and its energy is corrected to the usual mesh by the change that r²SCAN shows between the two. In HSE06, where we tested it, that leaves an error of about 2 meV per atom in an insulator, and up to 20 in a metal. Where both functionals give a crystal no moments and a gap of over 0.15 eV, and r²SCAN shows that the coarser mesh displaces its structure, that is corrected in the same way.", "caveats": ["In a magnetic alloy or element, B3LYP has several states of the d orbitals, and one of lower symmetry may lie below this one. In our tests in HSE06 one did in four of eight such metals, by 0.04 to 0.21 eV per atom. Opposed spins can themselves lower the symmetry and reach such a state, so the difference between the two orders may be off by as much."]}, "notes": ["In a magnetic alloy or element, B3LYP has several states of the d orbitals, and one of lower symmetry may lie below this one. In our tests in HSE06 one did in four of eight such metals, by 0.04 to 0.21 eV per atom. Opposed spins can themselves lower the symmetry and reach such a state, so the difference between the two orders may be off by as much.", "B3LYP began from r²SCAN's result, and ran on a coarser k-mesh. Its energy is corrected to the usual mesh by the change that r²SCAN shows between the two, which in a metal leaves it uncertain by 5 to 20 meV per atom."], "values": {"volume_Å3_per_atom": 9.6, "density_g_per_cm3": 7.06, "formation_energy_eV_per_atom": -0.085, "band_gap_eV": 0.0, "magnetic_order": "ferromagnetic", "net_spin_moment_μB_per_formula_unit": 4.93, "largest_atomic_spin_moment_μB": 2.66}, "structure": {"cell": {"a": 5.14, "c": 4.362}, "sites": [["Fe", "8h", 0.167, 0.667, 0], ["B", "4a", 0, 0, 0.25]], "relaxed_in": "B3LYP", "starting_structure": "a measured one from the Crystallography Open Database", "before_relaxation": {"space_group": "I4/mcm", "cell": {"a": 5.109, "c": 4.249}, "sites": [["Fe", "8h", 0.1661, 0.6661, 0], ["B", "4a", 0, 0, 0.25]]}}, "measured": ["Measured at an unlisted temperature: a = 5.109 Å and c = 4.249 Å (Anisotropy in single-crystal refractory compounds, Proceedings of an international symposium 1, 3, 1968; COD 1511153). The relaxed volume is 3.9% larger. In the measured cell, the relaxed fractional coordinates put every atom within 0.01 Å of its measured place."], "notes_on_the_results": {"notes": ["Relaxed Fe₂B: space group I4/mcm, 6 atoms in the primitive cell, 9.60 Å³ per atom, 7.06 g/cm³", "Neighbours: Fe has 4 B at 2.20 Å and 11 Fe at 2.43 to 2.78 Å. B has 2 B at 2.18 Å and 8 Fe at 2.20 Å.", "Formation energy: −0.085 eV per atom, from ferromagnetic bcc Fe (space group Im-3m) and α-rhombohedral B (space group R-3m).", "Magnetism: ferromagnetic, with a net moment of 4.93 μB per formula unit (μ₀M = 1.993 T). The moments within atomic spheres, whose radii are about 0.4 of each atom's shortest bond and so grow with it, are Fe 2.66, B −0.25 μB. r²SCAN searched the magnetic orders from ten collinear starts, and its best with opposed spins was then relaxed in B3LYP too. In B3LYP that lies 175 meV per Fe above parallel spins, give or take 30 on these k-meshes. In r²SCAN itself, the best order with opposed spins lies 164 meV per Fe above parallel spins.", "r²SCAN had relaxed the crystal to 9.15 Å³ per atom.", "Band gap (B3LYP): none, so it is a metal."]}, "run_times": {"this_calculation": ["r²SCAN single point, 17 runs: from 4 s (6 atoms, 9×9×9 k-mesh, light settings) to 33 s (6 atoms, 12×12×12 k-mesh, spin-polarised) on 4 vCPUs, summing to 2.9 min.", "r²SCAN single point, 2 runs (spin-polarised): 9 s (12 atoms, 768 k-points) and 15 s (24 atoms, 192 k-points, light settings) on 16 vCPUs.", "r²SCAN relaxation, 3 runs (spin-polarised): from 5 s (6 atoms, 9×9×9 k-mesh, 6 steps) to 24 s (12 atoms, 350 k-points, 9 steps) on 16 vCPUs (Intel Xeon), summing to 45 s.", "r²SCAN relaxation (12 atoms, 375 k-points, spin-polarised, 6 steps): 3 s on one H100 GPU.", "B3LYP single point, 4 runs (spin-polarised): from 50 s (6 atoms, 6×6×6 k-mesh) to 13 min (12 atoms, 108 k-points) on 16 vCPUs, summing to 22 min.", "B3LYP relaxation, 2 runs (spin-polarised, 6 steps): 4.5 min (6 atoms, 6×6×6 k-mesh) and 14 min (12 atoms, 108 k-points) on 16 vCPUs (AMD EPYC).", "Together these used 11 vCPU-hours and 3 s of an H100."]}}